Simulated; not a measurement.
{"formula": "BaAg3", "space_group": "R-3m", "property": "Bader charges", "method": {"name": "r²SCAN, with Bader's analysis of the density", "program": "our DFT code", "known_error": "In our tests on over 100 crystals, our DFT code's and VASP's mean charges of an element differed by 0.01 e in the median, and by about 0.3 e at most, in perchlorates, where our DFT code's match a calculation with all the electrons."}, "notes": ["Sites are numbered by element in the order of the structure's list, and are given only where an element's atoms differ by 0.05 e or more.", "A Bader charge is not an oxidation state: in a salt it's usually smaller, and in an alloy it also counts how the atoms share the space.", "Our own script averages the atoms' charges, and gives any maximum of the density on a bond between two like atoms of a non-metal or metalloid to those atoms.", "Electrons between the atoms, as in an electride, count as an atom's unless the density has a maximum there."], "structure": {"cell": {"a": 4.766, "c": 16.696}, "sites": [["Ba", "3a", 0, 0, 0], ["Ag", "3b", 0, 0, 0.5], ["Ag", "6c", 0, 0, 0.1992]], "relaxed_in": "r²SCAN", "starting_structure": "a calculated one from the Alexandria database"}, "values": {"mean_charges_e": {"Ba": 1.28, "Ag": -0.43}, "charges_of_unlike_sites_e": {"Ag1": -0.31, "Ag2": -0.48}, "mean_basin_volumes_Å3": {"Ba": 30.5, "Ag": 26.3}}, "ground_state": {"method": "r²SCAN", "program": "our DFT code", "energy_above_hull_meV_per_atom": 28, "magnetic_order": "none"}, "run_times": {"this_property": ["Our DFT code, r²SCAN single point with Bader charges (4 atoms, 1,960 k-points): 28 s on 4 vCPUs (AMD EPYC)."]}}